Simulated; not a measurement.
{"formula": "HgRuF6", "space_group": "P-1", "property": "electric field gradients and quadrupole couplings", "method": {"name": "r²SCAN", "program": "dft", "known_error": "These runs use the DFT code's usual PAW data, as the ground state did."}, "notes": ["The gradients are for atoms at rest. Vzz is the tensor's principal value of largest size. A coupling is the size of eQVzz/h, for the isotope's tabulated quadrupole moment Q (Stone, IAEA, INDC(NDS)-0833, 2021). A site's number counts its element's sites in the structure's order.", "Spin–orbit coupling is left out, which can move the gradients at and beside Hg. In our tests it moved some heavy elements' by next to nothing, and Bi's in Bi₂Se₃ by over half.", "We haven't compared a gradient at Hg with measurement, so the known error doesn't cover it.", "The gradients are those of the magnetic state, whose order, uneven filling of the orbitals or slight distortion can give a site a gradient or an asymmetry that the structure's symmetry forbids. Where it makes a site's atoms differ, the largest is given. An NQR line leaves out the hyperfine field of that order, which would split it.", "The gradient at Ru depends on how its open d shell is filled, which spin–orbit coupling, left out here, can change. In our tests on four salts of Fe with nearly degenerate d orbitals, the splittings were mostly 1.6 to 3 times too large.", "The remaining notes are on the crystal's structure and ground state.", "The magnetic orders were compared without spin–orbit coupling, which is strong on Ru, and can change which is lowest.", "r²SCAN can choose the wrong magnetic order, or give one to a crystal that really has none."], "caution": "The crystal's structure or ground state is in some doubt; see the notes after the results.", "values": {"sites": {"Hg": {"Vzz_1e21_V_per_m2": 13.4, "asymmetry": 0.78, "Vzz_axis": "towards a neighbouring F", "isotope": "201Hg", "quadrupole_coupling_size_MHz": 125, "highest_NQR_line_MHz": 68.6}, "Ru": {"Vzz_1e21_V_per_m2": 19.7, "asymmetry": 0.14, "isotope": "101Ru", "quadrupole_coupling_size_MHz": 220, "highest_NQR_line_MHz": 65.6}, "F1": {"Vzz_1e21_V_per_m2": 13.4, "asymmetry": 0.23}, "F2": {"Vzz_1e21_V_per_m2": 14.5, "asymmetry": 0.28}, "F3": {"Vzz_1e21_V_per_m2": 15.0, "asymmetry": 0.45}}}, "structure": {"cell": {"a": 4.955, "b": 5.223, "c": 5.744, "alpha": 93.22, "beta": 113.94, "gamma": 117.66}, "sites": [["Hg", "1a", 0, 0, 0], ["Ru", "1g", 0, 0.5, 0.5], ["F", "2i", 0.1622, 0.2926, 0.7193], ["F", "2i", 0.1809, 0.438, 0.2732], ["F", "2i", 0.4351, 0.8791, 0.7369]], "relaxed_in": "r²SCAN", "starting_structure": "a calculated one, made by putting other elements into a structure from the Materials Project or the Crystallography Open Database and relaxing it with the learned potential PET-OMat"}, "ground_state": {"method": "r²SCAN", "program": "dft", "energy_above_hull_meV_per_atom": 0, "magnetic_order": "ferromagnetic", "kind_of_order_is_decided_in_this_method": false}, "notes_on_the_results": {"notes": ["The remaining notes are on the crystal's structure and ground state.", "The crystal's relaxation began in space group R-3 with 8 atoms in the primitive cell, and didn't keep that symmetry.", "The magnetic order is undecided, since the lowest states are too close to rank with confidence.", "Without a U, the gap in r²SCAN of a compound with moments on an open d shell can be several times too narrow."]}, "run_times": {"this_property": ["r²SCAN single point with electric field gradients (8 atoms, 392 k-points, spin-polarised): 94 s on 4 vCPUs (Intel Xeon)."]}}